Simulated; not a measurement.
{"material": "amorphous Ga₇Se₉₃", "nominal_atomic_percent": {"Ga": 7.0, "Se": 93.0}, "how_its_cells_were_made": "A learned potential (a NEP) cooled 6 melts of about 101 atoms (starting temperature 1200 K) at 0.7 K/ps, under 0.3 GPa, and another, PET-MAD, annealed them. VASP, in r²SCAN+rVV10 without spin, then relaxed each glass's atoms and volume at 0 K. The melts were cooled under a load, which was chosen to bring six trial glasses near their measured densities. So fast a quench leaves more disorder than a real glass has, and the composition may really crystallise or unmix.", "cell": "Number 5 of 6. One cell's values scatter about the glass's.", "atoms_in_the_cell": {"Ga": 8, "Se": 95}, "structure": {"method": "A learned potential's quench, last relaxed in r²SCAN+rVV10 by our DFT code.", "cubic_cell_side_angstrom": 14.657, "positions_angstrom": {"Ga": [[9.89, 11.43, 5.93], [2.75, 5.99, 7.65], [5.12, 4.61, 9.97], [7.11, 5.25, 6.71], [2.01, 3.4, 9.27], [9.29, 4.18, 9.18], [14.34, 3.85, 6.06], [7.94, 6.23, 11.51]], "Se": [[14.29, 13.71, 11.4], [11.07, 4.06, 10.86], [6.04, 0.35, 12.66], [6.07, 13.57, 2.53], [8.89, 0.28, 4.6], [11.75, 11.83, 7.36], [0.08, 7.47, 12.91], [4.28, 14.49, 14.07], [3.94, 9.43, 10.07], [3.1, 8.99, 14.63], [12.85, 12.12, 14.64], [5.15, 6.13, 8.02], [12.11, 2.52, 8.62], [11.47, 7.65, 11.17], [13.48, 1.62, 5.65], [3.31, 0.97, 4.04], [1.1, 9.38, 1.4], [12.55, 10.29, 13.17], [5.65, 8.96, 6.69], [10.12, 6.39, 1.87], [1.14, 2.1, 14.18], [10.8, 2.48, 14.54], [9.17, 2.43, 1.56], [5.27, 5.04, 3.92], [7.09, 9.45, 11.81], [5.59, 10.95, 10.79], [13.02, 4.61, 7.93], [10.64, 8.65, 1.52], [6.48, 6.82, 13.3], [2.34, 10.27, 4.88], [6.69, 2.87, 6.5], [0.91, 7.12, 6.58], [13.04, 10.96, 3.65], [0.12, 9.77, 12.54], [7.55, 13.15, 12.52], [3.7, 9.75, 7.77], [9.39, 9.17, 5.28], [1.42, 14.12, 3.86], [9.18, 12.65, 4.01], [7.25, 13.95, 7.45], [6.82, 5.0, 0.1], [7.36, 4.0, 10.77], [4.77, 11.87, 1.56], [10.36, 1.7, 3.51], [1.79, 3.64, 1.34], [4.69, 2.34, 1.31], [10.3, 5.84, 12.32], [6.54, 10.89, 5.71], [7.9, 11.64, 7.56], [11.34, 9.93, 8.67], [9.89, 2.38, 7.72], [3.93, 6.07, 11.48], [4.09, 2.49, 9.82], [8.45, 12.83, 14.64], [6.39, 14.43, 9.51], [10.83, 0.44, 13.32], [0.31, 9.01, 7.8], [1.62, 8.48, 3.42], [5.02, 3.54, 14.1], [13.59, 6.75, 10.96], [6.21, 2.91, 4.17], [0.11, 2.54, 10.41], [4.93, 14.04, 4.53], [7.82, 8.04, 9.96], [9.54, 0.97, 11.41], [8.98, 6.16, 7.92], [2.52, 4.94, 14.3], [4.17, 13.44, 9.66], [6.09, 8.41, 1.97], [0.05, 0.2, 0.26], [11.49, 8.23, 5.73], [1.77, 13.25, 0.66], [12.12, 5.37, 1.03], [0.26, 12.46, 9.49], [4.15, 7.26, 1.04], [2.01, 5.85, 10.03], [10.6, 14.27, 9.8], [9.91, 10.76, 10.38], [2.09, 3.77, 6.8], [1.28, 0.73, 11.42], [0.44, 10.73, 6.11], [3.34, 13.5, 7.49], [7.67, 10.61, 0.44], [12.89, 3.95, 2.68], [9.43, 9.3, 14.22], [1.73, 0.51, 7.46], [14.37, 13.91, 7.77], [11.61, 11.77, 1.93], [14.31, 5.26, 4.09], [5.02, 10.09, 3.13], [14.38, 0.99, 3.53], [7.12, 6.32, 4.59], [2.71, 12.83, 13.19], [12.75, 8.6, 3.8], [11.27, 12.46, 11.2]]}}, "density": {"method": "The volume that VASP's r²SCAN+rVV10 gave after the learned potential's quench.", "known_error": "It was about 4% under the measured density in 32 chalcogenide glasses and films.", "g_per_cm3": 4.25}, "thermal_conductivity": {"method": "Calculated by the harmonic theory of Allen and Feldman, in r²SCAN+rVV10 without spin, by our plane-wave PAW DFT code. That relaxed the cell's atoms again at its volume, to 0.003 eV/Å, and found its force constants by perturbation theory, at 420 eV and Γ. They were interpolated to 4×4×4 wavevectors. The long-ranged forces of the Born charges are left out in this cell, where the filled and empty levels at that k-point, which may be a defect's, lie within 0.5 eV, and the levels there are smeared by 0.05 eV. A mode's diffusivity sums its couplings to the others by the heat flux, and we gave that sum's delta function a Gaussian's standard deviation of 0.35 meV, which is four spacings of the lower half of the modes. The modes have Bose–Einstein statistics, and the structure is frozen at every temperature. Anharmonicity, the long free paths of sound waves, any electrons' heat and a film's interfaces are left out.", "known_error": "It usually reads low, and it failed its check on changes. For about 35 chalcogenide glasses and films at room temperature, it gave a median of about 0.75 of the measured value, and 0.6 to 1.15 for eight in ten. Most bulk selenides read about 0.7, as did Ge₂Sb₂Te₅, the best-measured film, while one laboratory's films and two Te-rich glasses mostly read high. It followed the changes among bulk Ge–Ga–Se glasses, but among like tellurides it did worse than assuming none. Other temperatures are unchecked, and many such glasses soften or crystallise below 600 K.", "at_300_k_w_per_m_k": 0.138, "along_x_y_and_z_at_300_k_w_per_m_k": [0.139, 0.129, 0.144], "by_temperature_w_per_m_k": {"100 K": 0.128, "150 K": 0.134, "200 K": 0.136, "250 K": 0.137, "300 K": 0.138, "400 K": 0.138, "500 K": 0.139, "600 K": 0.139}}, "run_times": ["r²SCAN+rVV10 relaxation, perturbation theory and Allen–Feldman sums in our DFT code (103 atoms): 4,354 s on 16 vCPUs (AMD EPYC)."]}